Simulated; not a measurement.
{"formula": "BiZrIrO6", "space_group": "P-31c", "property": "electric field gradients and quadrupole couplings", "method": {"name": "r²SCAN", "program": "dft", "known_error": "These runs use the DFT code's usual PAW data, as the ground state did."}, "notes": ["Spin–orbit coupling is left out, which can move the gradients at and beside Bi and Ir. In our tests it moved some heavy elements' by next to nothing, and Bi's in Bi₂Se₃ by over half.", "The gradients are those of the magnetic state, whose order, uneven filling of the orbitals or slight distortion can give a site a gradient or an asymmetry that the structure's symmetry forbids. Where it makes a site's atoms differ, the largest is given. An NQR line leaves out the hyperfine field of that order, which would split it.", "The gradient at Ir depends on how its open d shell is filled, which spin–orbit coupling, left out here, can change. In our tests on four salts of Fe with nearly degenerate d orbitals, the splittings were mostly 1.6 to 3 times too large.", "The remaining notes are on the crystal's structure and ground state.", "Without a U, r²SCAN can turn an insulating oxide or halide with moments into a metal.", "The magnetic orders were compared without spin–orbit coupling, which is strong on Ir, and can change which is lowest.", "r²SCAN can give a metal moments that are too large, or that the real one lacks, and can choose the wrong order."], "caution": "Some of these results are doubtful; see the notes after them.", "structure": {"cell": {"a": 5.328, "c": 9.907}, "sites": [["Bi", "2b", 0, 0, 0], ["Zr", "2c", "1/3", "2/3", 0.25], ["Ir", "2d", "2/3", "1/3", 0.25], ["O", "12i", 0.0178, 0.3692, 0.6386]], "relaxed_in": "r²SCAN", "starting_structure": "a calculated one from the Alexandria database"}, "values": {"sites": {"Bi": {"Vzz_1e21_V_per_m2": -8.04, "asymmetry": 0.0, "Vzz_axis": "along c", "isotope": "209Bi", "quadrupole_coupling_size_MHz": 82.1, "highest_NQR_line_MHz": 13.7}, "Zr": {"Vzz_1e21_V_per_m2": 5.14, "asymmetry": 0.0, "isotope": "91Zr", "quadrupole_coupling_size_MHz": 21.9, "highest_NQR_line_MHz": 6.56}, "Ir": {"Vzz_1e21_V_per_m2": 9.71, "asymmetry": 0.0, "isotope": "191Ir", "quadrupole_coupling_size_MHz": 192, "highest_NQR_line_MHz": 95.8}, "O": {"Vzz_1e21_V_per_m2": 8.24, "asymmetry": 0.33, "isotope": "17O", "quadrupole_coupling_size_MHz": 5.1, "highest_NQR_line_MHz": 1.5}}}, "ground_state": {"method": "r²SCAN", "program": "dft", "energy_above_hull_meV_per_atom": 114, "magnetic_order": "ferromagnetic"}, "notes_on_the_results": {"notes": ["The gradients are for atoms at rest. Vzz is the tensor's principal value of largest size. A coupling is the size of eQVzz/h, for the isotope's tabulated quadrupole moment Q (Stone, IAEA, INDC(NDS)-0833, 2021, and for Bi arXiv:2503.19488).", "By Löwdin's projections in the DFT code, Bi's p orbital along the axis of Vzz holds 0.52 electrons, and the two across it 0.49 each on average. These counts move charge from anions to cations, so they compare only between sites with like neighbours, and to about 0.03 electron. In our tests an imbalance of under 0.2 electron followed the gradient poorly.", "The gradient at Ir is less sure than the known error says.", "At Zr, Ir and O, a coarser mesh of k-points may change the gradient by up to a quarter, or by 0.04 × 10²¹ V/m² where it is small.", "The remaining notes are on the crystal's structure and ground state.", "The Ir ions lie on a symmetry axis and, by a rough count from the net moment, may have their d level partly filled. Uniform strains that split it led to no clearly lower state, but no run started from a Jahn–Teller distortion that alternates from ion to ion. So r²SCAN could have missed a gap that needs such a distortion, or an order of the orbitals or charges.", "Spin–orbit coupling takes the ground state's density of states at the Fermi level from 0.27 to 0.18 per eV per atom."]}, "run_times": {"this_property": ["r²SCAN single point with electric field gradients (18 atoms, 1,008 k-points, spin-polarised): 1.7 min on 16 vCPUs (Intel Xeon).", "r²SCAN single point with electric field gradients on a coarser k-mesh as a check (18 atoms, 500 k-points, spin-polarised): 1.8 min on 4 vCPUs (Intel Xeon).", "r²SCAN single point (18 atoms, 600 k-points, spin-polarised): 33 s on 16 vCPUs (AMD EPYC).", "Together these used 43 vCPU-minutes."]}}